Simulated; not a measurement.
{"formula": "Cs2Mo2O7", "space_group": "C2/m", "property": "refractive index and optical absorption", "method": {"name": "r²SCAN+rVV10 by independent particles, moved to HSE06's gap, without excitons, local fields, phonons or spin–orbit coupling", "program": "dft", "known_error": "In our tests on 54 crystals with direct gaps over 1.2 eV, it missed the refractive index measured below the gap by 3% on average, while Abbe numbers were about a quarter too high, and absorption near the edge was often only half the measured."}, "notes": ["The onsets share the error of HSE06's gap. In our tests on 35 oxides of early transition metals to which it gave over 4 eV, HSE06's gap was always wider than the measured one, mostly an edge of absorption, by 1.0 eV on average.", "Coordinates of k are in the reciprocal axes of the conventional cell.", "The remaining notes are on the crystal's structure and ground state.", "Another structure of this formula, in space group P2_1/c, lies 69 meV per atom below the crystal.", "In a wide-gap oxide of Ti, V, Nb, Ta, Mo or W, the gap in r²SCAN+rVV10 is typically 0 to 15% below the measured edge of absorption, by our tests."], "caution": "The crystal's structure or ground state is in some doubt; see the notes after the results.", "values": {"refractive_index_at_long_wavelengths": 1.78, "electronic_permittivity": 3.18, "refractive_index_at_589_nm": 1.82, "refractive_index_at_589_nm_by_polarisation": {"at 3° from a": 1.74, "along b": 1.85, "nearly perpendicular to the ab plane": 1.86}, "birefringence_at_long_wavelengths": 0.115, "birefringence_at_589_nm": 0.124, "abbe_number": 31, "onset_of_direct_absorption_at_1_per_μm_eV": 5.28, "onset_above_band_gap_eV": 0.13, "onset_of_direct_absorption_at_10_per_μm_eV": 5.38, "direct_absorption_at_589_nm_per_μm": 0, "efficiency_of_an_ideal_solar_cell_0.5_μm_thick_by_direct_absorption_percent": 0.0}, "structure": {"cell": {"a": 8.527, "b": 9.896, "c": 5.754, "beta": 95.35}, "sites": [["Cs", "4g", 0, 0.2666, 0], ["Mo", "4i", 0.2211, 0, 0.4782], ["O", "2c", 0, 0, 0.5], ["O", "4i", 0.3199, 0, 0.7565], ["O", "8j", 0.2711, 0.1415, 0.3243]], "relaxed_in": "r²SCAN+rVV10", "starting_structure": "a calculated one from the Alexandria database"}, "ground_state": {"method": "r²SCAN+rVV10", "program": "dft", "energy_above_hull_meV_per_atom": 71, "magnetic_order": "none"}, "notes_on_the_results": {"notes": ["Every transition is moved up by 1.10 eV, which makes the least direct gap 5.25 eV, as in HSE06. The band gap in HSE06 is 5.16 eV, and without phonons nothing is absorbed between the two.", "The transition across r²SCAN+rVV10's least direct gap, at the zone-boundary point k = (0, 1, 0.5), is forbidden or nearly so: its Kane energy 2|p|²/m is under 0.01 eV. The first transition at that point whose mean Kane energy is 1 eV or more lies 1.11 eV higher.", "Some polarisation reaches 1 per μm at 5.27 eV, and at 5.47 eV all of them do, a spread of 0.20 eV. The first polarisation lies along b and the last at 30° from a, 90° apart.", "Up to 12 eV, the mean ε₂, smoothed by 0.1 eV, has peaks of 2.7 at 5.9 eV, 7.2 at 6.7 eV, 4.5 at 8.9 eV and 5.0 at 11.3 eV.", "The remaining notes are on the crystal's structure and ground state.", "The crystal's relaxation moved far from the starting structure.", "The crystal lies 71 meV per atom above another structure of this formula, one built by analogy with a form of K₂Mo₂O₇, in space group P-1."]}, "run_times": {"this_property": ["HSE06 single point with band energies (11 atoms, 24 k-points, bands at 5 k-points): 22 s on 16 vCPUs (Intel Xeon).", "r²SCAN+rVV10 single point with independent-particle optics (11 atoms, 75 k-points, 100 bands, k·p interpolation between the k-points): 64 s on 4 vCPUs (Intel Xeon).", "r²SCAN+rVV10 single point with independent-particle optics (11 atoms, 75 k-points, 1 k-point for the optics, 34 empty bands): 31 s on 4 vCPUs (Intel Xeon).", "Together these used 12 vCPU-minutes."]}}